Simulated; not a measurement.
{"material": "amorphous Ba₀.₇Sc₀.₃O₁.₁₅ on GaAs", "family": "amorphous insulators on silicon, germanium and other cubic channels", "design": {"channel": "GaAs", "host": "Ba", "guest": "Sc", "share": 0.3, "nitrogen": 0}, "what": "one periodic stack of amorphous Ba₀.₇Sc₀.₃O₁.₁₅ and GaAs(001), with two interfaces", "formula": "Ba38Ga48Sc16As40O74", "method": "A stack is periodic, with two abrupt interfaces on GaAs(001), and has no native oxide, interlayer, hydrogen or fixed charge. Both of the channel's faces end in Ga. The insulator has just enough extra anions to take the electrons of the faces' cut bonds. The insulator was melted and quenched between the faces by the learned potential PET-MAD, with every mass set to 25 u, under restraints that keep the channel whole, its back bonds free of anions, the anions apart and the film unpolarised. Then r²SCAN relaxed it for up to about eight steps at one k-point, with the channel's inner planes held, and lined up the two sides by the potentials at their atoms. The insulator's edges are medians over 6 cells of the glass alone, which PET-MAD quenched and r²SCAN relaxed. They are from PBE0 with 1/ε∞ of exact exchange, in one snapshot of PET-MAD's zero-point and 300 K vibrations. The channel's edges are HSE06's at r²SCAN's lattice, with the valence edge raised as spin–orbit coupling raises r²SCAN's. The code is our DFT code, but for the channel's lattice and spin–orbit shift and the glass's ε∞, which are VASP's.", "check_against_measurements": {"summary": "This method failed its check, against internal photoemission from one group on 12 channels and photoemission from seven groups on silicon. Between channels, a change in the insulator's conduction edge over the channel's valence edge was 0.68 eV off (root mean square), where 0.5 was allowed and predicting no change gives 0.70. A change of insulator was 0.69 eV off for electrons, against 0.64, and 0.87 for holes, against 0.92. Without silica, both were about twice as far off as predicting no change. Against internal photoemission, the conduction edges of insulators other than silica lay 0.5 eV too low on silicon, on average, and 0.5 eV too high on germanium. Barriers for holes were 0.7 eV too high on average, and Al₂O₃'s and HfO₂'s on silicon 0.9 to 2.3 eV too high. Nine of the alloy channels weren't compared, SiGe among them. The channel's gap, which the barrier for electrons subtracts, is unchecked, as are the density, the permittivity and the bonds.", "properties": {}}, "caveats": ["The potential feels no long-range field, and it sets where the ions near the interface end up, and so the interface's dipole. Melting eight pairs again in r²SCAN moved their mean barriers by up to 0.7 eV, and the standard errors leave that out.", "A stack has a gap if r²SCAN gives it over 0.3 eV at its one k-point. The others are averaged in, and the mean is unsound if they are the majority.", "By our own rule, a cell is partly crystallised if its cations' strongest Bragg peak is over half a perfect crystal's. Glassy ones have 0.15 to 0.4 of it, and some lie between.", "The hybrid's gaps of these glasses can miss those of real films by about 2 eV either way. Silica's is 9.9 eV against a measured 8.9 (Afanas'ev and Stesmans, 2000)."], "this_stack": {"electron_barrier_ev": 1.281, "hole_barrier_ev": 1.949, "r2scan_gap_at_one_k_point_ev": 1.626}, "mean_of_all_stacks": {"electron_barrier_ev": 1.27, "hole_barrier_ev": 1.96, "percent_with_a_gap": 90.0}, "partly_crystallised": false, "strongest_bragg_peak_of_the_cations": 0.287, "mean_atom_of_the_channel_faces": {"bonds_to_insulator_anions": 1.875, "bonds_to_insulator_cations": 0.0, "bonds_along_the_face": 0.0, "share_with_under_four_bonds": 0.125}, "largest_force_left_ev_angstrom": 0.168, "quench_ps": 14.1, "structure_from_learned_potential": {"lattice_angstrom": [[11.336, 0.0, 0.0], [0.0, 11.336, 0.0], [0.0, 0.0, 37.093]], "sites_fractional": [["Ga", 0.9985, 0.0022, 0.3773], ["Ga", 0.2081, 0.2158, 0.3883], ["Ga", 0.9973, 0.4994, 0.3762], ["Ga", 0.2755, 0.7982, 0.3884], ["Ga", 0.4962, 0.0032, 0.3779], ["Ga", 0.7086, 0.2118, 0.3894], ["Ga", 0.4944, 0.5069, 0.3786], ["Ga", 0.7817, 0.7933, 0.3833], ["As", 0.125, 0.3669, 0.3448], ["As", 0.3631, 0.1324, 0.3458], ["As", 0.1318, 0.876, 0.3438], ["As", 0.3663, 0.6375, 0.3465], ["As", 0.624, 0.3697, 0.3477], ["As", 0.8625, 0.1312, 0.3453], ["As", 0.6292, 0.8769, 0.3431], ["As", 0.8726, 0.6351, 0.3444], ["Ga", 0.9943, 0.2491, 0.3058], ["Ga", 0.2513, 0.0025, 0.3055], ["Ga", 0.0047, 0.7516, 0.3054], ["Ga", 0.2498, 0.501, 0.3064], ["Ga", 0.4959, 0.2504, 0.3066], ["Ga", 0.7507, 0.0023, 0.3051], ["Ga", 0.5015, 0.7496, 0.306], ["Ga", 0.7491, 0.4995, 0.3064], ["As", 0.125, 0.125, 0.2674], ["As", 0.375, 0.375, 0.2674], ["As", 0.125, 0.625, 0.2674], ["As", 0.375, 0.875, 0.2674], ["As", 0.625, 0.125, 0.2674], ["As", 0.875, 0.375, 0.2674], ["As", 0.625, 0.625, 0.2674], ["As", 0.875, 0.875, 0.2674], ["Ga", 0.0, 0.0, 0.2292], ["Ga", 0.25, 0.25, 0.2292], ["Ga", 0.0, 0.5, 0.2292], ["Ga", 0.25, 0.75, 0.2292], ["Ga", 0.5, 0.0, 0.2292], ["Ga", 0.75, 0.25, 0.2292], ["Ga", 0.5, 0.5, 0.2292], ["Ga", 0.75, 0.75, 0.2292], ["As", 0.125, 0.375, 0.191], ["As", 0.375, 0.125, 0.191], ["As", 0.125, 0.875, 0.191], ["As", 0.375, 0.625, 0.191], ["As", 0.625, 0.375, 0.191], ["As", 0.875, 0.125, 0.191], ["As", 0.625, 0.875, 0.191], ["As", 0.875, 0.625, 0.191], ["Ga", 0.0, 0.25, 0.1528], ["Ga", 0.25, 0.0, 0.1528], ["Ga", 0.0, 0.75, 0.1528], ["Ga", 0.25, 0.5, 0.1528], ["Ga", 0.5, 0.25, 0.1528], ["Ga", 0.75, 0.0, 0.1528], ["Ga", 0.5, 0.75, 0.1528], ["Ga", 0.75, 0.5, 0.1528], ["As", 0.125, 0.125, 0.1146], ["As", 0.375, 0.375, 0.1146], ["As", 0.125, 0.625, 0.1146], ["As", 0.375, 0.875, 0.1146], ["As", 0.625, 0.125, 0.1146], ["As", 0.875, 0.375, 0.1146], ["As", 0.625, 0.625, 0.1146], ["As", 0.875, 0.875, 0.1146], ["Ga", 0.9993, 0.0031, 0.0731], ["Ga", 0.2486, 0.251, 0.0766], ["Ga", 0.9953, 0.506, 0.0752], ["Ga", 0.2432, 0.7561, 0.0753], ["Ga", 0.5032, 0.9966, 0.076], ["Ga", 0.7547, 0.2469, 0.0755], ["Ga", 0.5, 0.5018, 0.0771], ["Ga", 0.7492, 0.7508, 0.0738], ["As", 0.1286, 0.3846, 0.0388], ["As", 0.3766, 0.1251, 0.04], ["As", 0.1233, 0.881, 0.0315], ["As", 0.3706, 0.6268, 0.0396], ["As", 0.6296, 0.379, 0.0401], ["As", 0.8816, 0.132, 0.0318], ["As", 0.6214, 0.8723, 0.0335], ["As", 0.8742, 0.631, 0.0324], ["Ga", 0.9999, 0.2932, 0.9953], ["Ga", 0.2773, 0.9946, 0.9969], ["Ga", 0.0189, 0.7365, 0.9903], ["Ga", 0.2361, 0.5243, 0.9994], ["Ga", 0.5144, 0.2424, 0.0048], ["Ga", 0.7279, 0.0211, 0.9959], ["Ga", 0.4635, 0.7597, 0.9979], ["Ga", 0.7622, 0.4782, 0.9974], ["Ba", 0.5107, 0.7569, 0.4501], ["O", 0.5915, 0.408, 0.6358], ["Ba", 0.7408, 0.7727, 0.5396], ["O", 0.4899, 0.6718, 0.9567], ["O", 0.139, 0.4431, 0.8589], ["O", 0.2368, 0.8734, 0.6665], ["O", 0.1667, 0.1634, 0.686], ["O", 0.3032, 0.5158, 0.6815], ["O", 0.9869, 0.8294, 0.5216], ["Ba", 0.0689, 0.2199, 0.867], ["O", 0.29, 0.4612, 0.956], ["O", 0.9647, 0.3286, 0.5183], ["O", 0.0868, 0.9494, 0.7337], ["Ba", 0.7716, 0.0012, 0.6217], ["O", 0.3614, 0.4166, 0.5009], ["O", 0.2758, 0.3421, 0.5924], ["Ba", 0.3424, 0.517, 0.775], ["Ba", 0.9899, 0.2638, 0.4531], ["Ba", 0.1973, 0.2675, 0.5324], ["O", 0.5392, 0.6431, 0.6564], ["O", 0.6698, 0.5843, 0.5735], ["Ba", 0.4437, 0.2592, 0.462], ["O", 0.4108, 0.299, 0.6795], ["O", 0.7271, 0.8972, 0.8113], ["Sc", 0.2751, 0.2692, 0.9468], ["O", 0.8124, 0.6076, 0.4939], ["Sc", 0.3295, 0.4373, 0.8659], ["O", 0.3274, 0.113, 0.4954], ["O", 0.0782, 0.4, 0.6674], ["Ba", 0.6306, 0.4173, 0.8398], ["O", 0.963, 0.6819, 0.8334], ["O", 0.142, 0.6253, 0.7822], ["O", 0.897, 0.8985, 0.4023], ["Sc", 0.1325, 0.7399, 0.537], ["Ba", 0.8572, 0.9529, 0.758], ["O", 0.9193, 0.1711, 0.7692], ["O", 0.7588, 0.7764, 0.6222], ["Ba", 0.4862, 0.7837, 0.8221], ["O", 0.4357, 0.9203, 0.877], ["O", 0.9565, 0.7743, 0.9457], ["Ba", 0.996, 0.0315, 0.9435], ["O", 0.0032, 0.953, 0.8814], ["Sc", 0.6833, 0.6154, 0.6248], ["O", 0.3167, 0.6075, 0.8431], ["Ba", 0.4471, 0.2167, 0.6176], ["Ba", 0.7715, 0.2309, 0.5465], ["O", 0.1062, 0.6045, 0.505], ["Sc", 0.9763, 0.6191, 0.7639], ["O", 0.0884, 0.0813, 0.5658], ["O", 0.2216, 0.7476, 0.4314], ["Sc", 0.9745, 0.784, 0.8854], ["Ba", 0.7405, 0.5017, 0.4415], ["Ba", 0.1987, 0.9686, 0.4687], ["Ba", 0.9679, 0.7451, 0.6459], ["Ba", 0.498, 0.2673, 0.744], ["O", 0.8323, 0.5222, 0.6491], ["Ba", 0.0528, 0.4984, 0.9269], ["O", 0.9626, 0.0602, 0.4842], ["O", 0.6692, 0.4971, 0.9567], ["O", 0.8842, 0.391, 0.9764], ["Ba", 0.4256, 0.1422, 0.8508], ["O", 0.7943, 0.7756, 0.8794], ["O", 0.6804, 0.3092, 0.7807], ["Ba", 0.129, 0.1587, 0.7592], ["O", 0.3995, 0.8993, 0.4039], ["O", 0.2407, 0.2976, 0.4286], ["O", 0.2644, 0.3255, 0.7443], ["Ba", 0.9287, 0.5207, 0.5422], ["O", 0.5297, 0.4686, 0.7257], ["O", 0.6079, 0.8887, 0.4937], ["O", 0.4361, 0.7422, 0.7529], ["O", 0.982, 0.4995, 0.4238], ["Ba", 0.768, 0.0157, 0.8699], ["Ba", 0.2256, 0.7456, 0.7267], ["Ba", 0.7234, 0.7391, 0.9422], ["O", 0.7536, 0.9756, 0.9489], ["O", 0.4578, 0.2991, 0.9613], ["Ba", 0.2034, 0.5253, 0.6223], ["O", 0.8109, 0.2388, 0.6148], ["Sc", 0.2433, 0.3391, 0.6928], ["O", 0.7674, 0.2602, 0.4324], ["Sc", 0.1199, 0.9933, 0.684], ["O", 0.7237, 0.7359, 0.425], ["Ba", 0.9699, 0.7173, 0.4569], ["O", 0.0932, 0.2729, 0.9545], ["O", 0.2867, 0.2688, 0.8941], ["O", 0.4129, 0.3623, 0.8247], ["O", 0.6233, 0.1406, 0.9848], ["O", 0.2639, 0.0878, 0.9564], ["O", 0.4533, 0.9842, 0.6105], ["Sc", 0.9697, 0.0016, 0.5341], ["Sc", 0.8264, 0.3078, 0.7537], ["Ba", 0.2417, 0.5209, 0.4552], ["O", 0.0052, 0.6343, 0.7081], ["Ba", 0.4631, 0.8503, 0.6636], ["O", 0.6008, 0.1764, 0.8811], ["Ba", 0.4873, 0.4432, 0.5549], ["O", 0.1091, 0.7076, 0.5895], ["O", 0.3744, 0.8784, 0.9768], ["Ba", 0.6393, 0.6486, 0.7428], ["Sc", 0.1325, 0.6093, 0.8395], ["O", 0.9844, 0.9826, 0.6492], ["O", 0.5521, 0.2343, 0.5463], ["Sc", 0.476, 0.4788, 0.676], ["O", 0.5992, 0.0973, 0.4051], ["Ba", 0.7579, 1.0, 0.4552], ["Ba", 0.225, 0.9292, 0.596], ["Sc", 0.4838, 0.4887, 0.9478], ["Ba", 0.4731, 0.0081, 0.536], ["O", 0.1214, 0.6849, 0.8891], ["Ba", 0.3214, 0.7518, 0.911], ["O", 0.4725, 0.4835, 0.8965], ["O", 0.8079, 0.0089, 0.5554], ["Sc", 0.7521, 0.3593, 0.6487], ["O", 0.8442, 0.7302, 0.7673], ["O", 0.5043, 0.5205, 0.4261], ["O", 0.1324, 0.6281, 0.9782], ["O", 0.2634, 0.8516, 0.5294], ["O", 0.0997, 0.1001, 0.4039], ["O", 0.6517, 0.6282, 0.8143], ["Ba", 0.0381, 0.21, 0.626], ["Sc", 0.9458, 0.4716, 0.6942], ["Ba", 0.7205, 0.2717, 0.9327], ["Ba", 0.4906, 0.0349, 0.9345], ["Sc", 0.7898, 0.7357, 0.8234], ["O", 0.8958, 0.1981, 0.8988], ["O", 0.8146, 0.3246, 0.698], ["O", 0.9235, 0.4562, 0.7507]]}, "structure_after_r2scan": {"lattice_angstrom": [[11.336, 0.0, 0.0], [0.0, 11.336, 0.0], [0.0, 0.0, 37.093]], "sites_fractional": [["Ga", 0.9989, 0.9975, 0.3786], ["Ga", 0.2064, 0.2091, 0.3896], ["Ga", 0.9961, 0.4919, 0.3771], ["Ga", 0.2792, 0.7918, 0.3885], ["Ga", 0.4974, 0.9993, 0.3785], ["Ga", 0.7104, 0.2086, 0.3902], ["Ga", 0.4977, 0.5054, 0.3787], ["Ga", 0.7845, 0.7856, 0.3841], ["As", 0.1258, 0.3625, 0.3454], ["As", 0.3632, 0.1287, 0.3464], ["As", 0.1334, 0.8742, 0.3445], ["As", 0.3688, 0.635, 0.3461], ["As", 0.6252, 0.3669, 0.3478], ["As", 0.8634, 0.1274, 0.3459], ["As", 0.6318, 0.8741, 0.3438], ["As", 0.876, 0.6316, 0.3444], ["Ga", 0.9933, 0.2474, 0.3062], ["Ga", 0.2509, 0.0013, 0.3057], ["Ga", 0.0058, 0.7517, 0.3056], ["Ga", 0.2489, 0.4991, 0.3067], ["Ga", 0.4946, 0.2489, 0.307], ["Ga", 0.7502, 0.0011, 0.3054], ["Ga", 0.5027, 0.7499, 0.3061], ["Ga", 0.7488, 0.4987, 0.3066], ["As", 0.125, 0.125, 0.2674], ["As", 0.375, 0.375, 0.2674], ["As", 0.125, 0.625, 0.2674], ["As", 0.375, 0.875, 0.2674], ["As", 0.625, 0.125, 0.2674], ["As", 0.875, 0.375, 0.2674], ["As", 0.625, 0.625, 0.2674], ["As", 0.875, 0.875, 0.2674], ["Ga", 0.0, 0.0, 0.2292], ["Ga", 0.25, 0.25, 0.2292], ["Ga", 0.0, 0.5, 0.2292], ["Ga", 0.25, 0.75, 0.2292], ["Ga", 0.5, 0.0, 0.2292], ["Ga", 0.75, 0.25, 0.2292], ["Ga", 0.5, 0.5, 0.2292], ["Ga", 0.75, 0.75, 0.2292], ["As", 0.125, 0.375, 0.191], ["As", 0.375, 0.125, 0.191], ["As", 0.125, 0.875, 0.191], ["As", 0.375, 0.625, 0.191], ["As", 0.625, 0.375, 0.191], ["As", 0.875, 0.125, 0.191], ["As", 0.625, 0.875, 0.191], ["As", 0.875, 0.625, 0.191], ["Ga", 0.0, 0.25, 0.1528], ["Ga", 0.25, 0.0, 0.1528], ["Ga", 0.0, 0.75, 0.1528], ["Ga", 0.25, 0.5, 0.1528], ["Ga", 0.5, 0.25, 0.1528], ["Ga", 0.75, 0.0, 0.1528], ["Ga", 0.5, 0.75, 0.1528], ["Ga", 0.75, 0.5, 0.1528], ["As", 0.125, 0.125, 0.1146], ["As", 0.375, 0.375, 0.1146], ["As", 0.125, 0.625, 0.1146], ["As", 0.375, 0.875, 0.1146], ["As", 0.625, 0.125, 0.1146], ["As", 0.875, 0.375, 0.1146], ["As", 0.625, 0.625, 0.1146], ["As", 0.875, 0.875, 0.1146], ["Ga", 0.0015, 0.9996, 0.0737], ["Ga", 0.2498, 0.2495, 0.0772], ["Ga", 0.996, 0.5055, 0.0754], ["Ga", 0.2447, 0.7539, 0.0756], ["Ga", 0.5047, 0.9949, 0.0761], ["Ga", 0.7563, 0.2445, 0.0758], ["Ga", 0.5012, 0.5, 0.0774], ["Ga", 0.7512, 0.7483, 0.0738], ["As", 0.1307, 0.3831, 0.0407], ["As", 0.3762, 0.1221, 0.0409], ["As", 0.1255, 0.877, 0.0328], ["As", 0.3702, 0.6216, 0.0408], ["As", 0.6298, 0.3758, 0.0412], ["As", 0.884, 0.1276, 0.0334], ["As", 0.6237, 0.8694, 0.0344], ["As", 0.8756, 0.6275, 0.0326], ["Ga", 0.0019, 0.2861, 0.9989], ["Ga", 0.2798, 0.9875, 0.9983], ["Ga", 0.0242, 0.733, 0.9911], ["Ga", 0.2366, 0.5184, 1.0], ["Ga", 0.5169, 0.2363, 0.0063], ["Ga", 0.7335, 0.0169, 0.9969], ["Ga", 0.4678, 0.7523, 0.9998], ["Ga", 0.7651, 0.4694, 0.9985], ["Ba", 0.5113, 0.7509, 0.4501], ["O", 0.6253, 0.3852, 0.6415], ["Ba", 0.7373, 0.7527, 0.5401], ["O", 0.4974, 0.6625, 0.9595], ["O", 0.1423, 0.4339, 0.8592], ["O", 0.2701, 0.8365, 0.6662], ["O", 0.1946, 0.1251, 0.6881], ["O", 0.3201, 0.4804, 0.6908], ["O", 0.0377, 0.8256, 0.5159], ["Ba", 0.0511, 0.221, 0.853], ["O", 0.2931, 0.4533, 0.9575], ["O", 0.9799, 0.3156, 0.524], ["O", 0.1203, 0.908, 0.734], ["Ba", 0.805, 0.9682, 0.6274], ["O", 0.3779, 0.398, 0.5008], ["O", 0.3131, 0.3342, 0.5937], ["Ba", 0.3534, 0.4819, 0.7762], ["Ba", 0.9918, 0.2553, 0.457], ["Ba", 0.2142, 0.2573, 0.5346], ["O", 0.5234, 0.6025, 0.6502], ["O", 0.6953, 0.5632, 0.5773], ["Ba", 0.449, 0.2405, 0.4599], ["O", 0.4353, 0.2695, 0.68], ["O", 0.7428, 0.8699, 0.8153], ["Sc", 0.2779, 0.2592, 0.948], ["O", 0.8206, 0.5998, 0.4959], ["Sc", 0.3357, 0.4217, 0.8679], ["O", 0.3332, 0.0991, 0.4962], ["O", 0.1072, 0.3649, 0.6694], ["Ba", 0.6409, 0.3829, 0.8418], ["O", 0.9819, 0.691, 0.8351], ["O", 0.156, 0.6027, 0.7833], ["O", 0.8993, 0.8915, 0.4031], ["Sc", 0.16, 0.7129, 0.5353], ["Ba", 0.9197, 0.9155, 0.7763], ["O", 0.9725, 0.1584, 0.782], ["O", 0.7528, 0.743, 0.639], ["Ba", 0.4941, 0.7483, 0.8276], ["O", 0.4397, 0.9015, 0.8805], ["O", 0.9665, 0.7831, 0.9476], ["Ba", 0.0079, 0.0378, 0.9399], ["O", 0.0048, 0.9475, 0.8783], ["Sc", 0.6907, 0.5735, 0.6296], ["O", 0.3252, 0.5913, 0.8457], ["Ba", 0.4768, 0.1924, 0.6168], ["Ba", 0.7984, 0.1941, 0.549], ["O", 0.1175, 0.5831, 0.5033], ["Sc", 0.9963, 0.5962, 0.7617], ["O", 0.1072, 0.0614, 0.5659], ["O", 0.2269, 0.7378, 0.4313], ["Sc", 0.9853, 0.777, 0.8864], ["Ba", 0.7408, 0.4954, 0.4426], ["Ba", 0.208, 0.9468, 0.4711], ["Ba", 0.9753, 0.7066, 0.6476], ["Ba", 0.5345, 0.2372, 0.744], ["O", 0.857, 0.4854, 0.6531], ["Ba", 0.0582, 0.4772, 0.9266], ["O", 0.9388, 0.0605, 0.4907], ["O", 0.6738, 0.4861, 0.9578], ["O", 0.8859, 0.3799, 0.9787], ["Ba", 0.4144, 0.1221, 0.8545], ["O", 0.8062, 0.753, 0.8828], ["O", 0.7144, 0.2761, 0.7834], ["Ba", 0.1747, 0.1087, 0.7614], ["O", 0.4007, 0.8957, 0.4047], ["O", 0.2442, 0.288, 0.43], ["O", 0.2992, 0.278, 0.7468], ["Ba", 0.9405, 0.5095, 0.5452], ["O", 0.5515, 0.4417, 0.7283], ["O", 0.6174, 0.876, 0.4942], ["O", 0.4537, 0.7092, 0.7597], ["O", 0.9767, 0.4858, 0.4242], ["Ba", 0.7671, 0.0003, 0.8714], ["Ba", 0.259, 0.7055, 0.7255], ["Ba", 0.734, 0.7309, 0.9449], ["O", 0.7585, 0.9737, 0.9498], ["O", 0.4601, 0.2914, 0.9629], ["Ba", 0.2383, 0.5103, 0.6273], ["O", 0.8353, 0.1998, 0.6194], ["Sc", 0.2681, 0.3008, 0.6954], ["O", 0.7691, 0.2558, 0.4333], ["Sc", 0.152, 0.9544, 0.6843], ["O", 0.724, 0.7275, 0.4252], ["Ba", 0.9802, 0.7024, 0.4571], ["O", 0.0983, 0.2623, 0.9596], ["O", 0.2848, 0.2597, 0.8954], ["O", 0.4226, 0.3411, 0.8281], ["O", 0.6273, 0.1356, 0.9871], ["O", 0.2682, 0.0779, 0.9574], ["O", 0.4594, 0.9622, 0.6074], ["Sc", 0.9851, 0.9798, 0.5357], ["Sc", 0.8638, 0.2759, 0.7583], ["Ba", 0.2585, 0.5072, 0.4546], ["O", 0.0298, 0.6017, 0.7075], ["Ba", 0.4976, 0.8199, 0.6568], ["O", 0.5953, 0.1573, 0.8839], ["Ba", 0.507, 0.4231, 0.5549], ["O", 0.1234, 0.6754, 0.5876], ["O", 0.3747, 0.8686, 0.9796], ["Ba", 0.6577, 0.6247, 0.7479], ["Sc", 0.1447, 0.5998, 0.8405], ["O", 0.0203, 0.9454, 0.6485], ["O", 0.5781, 0.2141, 0.5498], ["Sc", 0.4916, 0.4461, 0.679], ["O", 0.5984, 0.0959, 0.4057], ["Ba", 0.7593, 0.9907, 0.4543], ["Ba", 0.2361, 0.8974, 0.5964], ["Sc", 0.4887, 0.4778, 0.9494], ["Ba", 0.4808, 0.992, 0.5361], ["O", 0.127, 0.6701, 0.8918], ["Ba", 0.3232, 0.7364, 0.915], ["O", 0.4779, 0.4679, 0.8984], ["O", 0.8342, 0.9604, 0.5625], ["Sc", 0.7812, 0.3226, 0.6532], ["O", 0.8614, 0.7034, 0.7694], ["O", 0.5049, 0.5172, 0.4262], ["O", 0.1316, 0.6196, 0.9789], ["O", 0.2991, 0.8167, 0.529], ["O", 0.0974, 0.0953, 0.406], ["O", 0.6686, 0.5971, 0.8184], ["Ba", 0.064, 0.1796, 0.6285], ["Sc", 0.9731, 0.4365, 0.6959], ["Ba", 0.723, 0.2612, 0.9333], ["Ba", 0.498, 0.0193, 0.9369], ["Sc", 0.8025, 0.7097, 0.8273], ["O", 0.895, 0.2039, 0.894], ["O", 0.8482, 0.2838, 0.7021], ["O", 0.9465, 0.4305, 0.7525]]}, "definitions": "The barrier for holes is the channel's valence edge less the insulator's, and that for electrons is the insulator's conduction edge less the channel's. By our own rule, the glass's valence edge passes over one filled level for every 20 anions, which in oxides usually puts it 0.2 to 0.7 eV under the highest, and with nitrogen can put it further. Its conduction edge passes over up to as many empty levels that are spread over fewer than ten atoms.", "run_times": ["r²SCAN and HSE06 on the channel's crystal in our DFT code (8 atoms): 46 s on 16 vCPUs (Intel Xeon).", "melt, quench and vibrations of the glass with PET-MAD, 6 runs (99 atoms): 1,649 to 1,700 s each on 4 vCPUs (AMD EPYC).", "r²SCAN relaxation of the glass in our DFT code, 6 runs (99 atoms): 242 to 866 s each on 16 vCPUs (AMD EPYC).", "levels of the glass in our DFT code, once with HSE06 and twice with dielectric-dependent PBE0, 6 runs (99 atoms): 362 to 1,234 s each on 16 vCPUs (AMD EPYC, Intel Xeon).", "melt and quench of the insulator on the channel with PET-MAD, 10 runs (216 atoms): 477 to 1,431 s each on 16 vCPUs (AMD EPYC, Intel Xeon).", "r²SCAN relaxation of the stack in our DFT code, 10 runs (216 atoms): 334 to 877 s each on 16 vCPUs (AMD EPYC, Intel Xeon)."]}